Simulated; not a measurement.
{"formula": "BaPt4As6", "space_group": "C2/c", "property": "infrared spectrum", "method": {"name": "r²SCAN, from the harmonic vibrations at Γ and the Born charges", "program": "dft", "known_error": "In our tests of r²SCAN on 200 measured infrared and Raman lines of 41 crystals, half of the frequencies were within 1.6% and nine in ten within 7%, soft ones worst, but no intensity was compared with a measurement."}, "notes": ["By symmetry, the optical modes are 13Ag + 14Bg, seen in Raman spectra alone; and 18Au + 18Bu, seen in infrared spectra alone.", "Only a few kinds of bond are examined in naming a mode's motion, so it may also stretch others.", "The lines are at their harmonic, transverse frequencies. Stability away from Γ wasn't calculated. Intensities are areas, averaged over directions and for a mole of the formula as it's written. A relative one has the largest as 100, and is null where symmetry forbids the line. Brackets give the direction of the field that is absorbed. Only the main shares of the kinetic energy are given.", "The values leave out spin–orbit coupling."], "caution": "Some of these results are doubtful; see the notes after them.", "structure": {"cell": {"a": 8.756, "b": 8.383, "c": 12.067, "beta": 90.7}, "sites": [["Ba", "4e", 0, 0.1029, 0.25], ["Pt", "4a", 0, 0, 0], ["Pt", "4b", 0, 0.5, 0], ["Pt", "8f", 0.2144, 0.2071, 0.7503], ["As", "8f", 0.1143, 0.4787, 0.6916], ["As", "8f", 0.1319, 0.2461, 0.9458], ["As", "8f", 0.2496, 0.3722, 0.4447]], "relaxed_in": "r²SCAN", "starting_structure": "a calculated one from the Materials Project"}, "values": {"infrared_active_lines": 36, "strongest_line_cm-1": 172, "its_intensity_km_per_mol": 167, "total_intensity_km_per_mol": 1465, "highest_polar_longitudinal_frequency_cm-1": 267, "lines": [{"frequency_cm-1": 46, "symmetry": "Bu (⊥ b)", "relative_intensity": 7, "raman_active": false, "kinetic_energy": "Pt 50%, As 27%, Ba 23%"}, {"frequency_cm-1": 49, "symmetry": "Ag", "relative_intensity": null, "raman_active": true, "kinetic_energy": "Ba 54%, Pt 40%"}, {"frequency_cm-1": 51, "symmetry": "Au (∥ b)", "relative_intensity": 0, "raman_active": false, "kinetic_energy": "Pt 59%, As 40%"}, {"frequency_cm-1": 56, "symmetry": "Au (∥ b)", "relative_intensity": 5, "raman_active": false, "kinetic_energy": "Ba 47%, Pt 46%"}, {"frequency_cm-1": 63, "symmetry": "Bg", "relative_intensity": null, "raman_active": true, "kinetic_energy": "Pt 49%, Ba 33%, As 18%"}, {"frequency_cm-1": 63, "symmetry": "Bu (⊥ b)", "relative_intensity": 3, "raman_active": false, "kinetic_energy": "Ba 44%, Pt 35%, As 21%"}, {"frequency_cm-1": 79, "symmetry": "Ag", "relative_intensity": null, "raman_active": true, "kinetic_energy": "Pt 72%, As 22%"}, {"frequency_cm-1": 81, "symmetry": "Bg", "relative_intensity": null, "raman_active": true, "kinetic_energy": "Ba 91%"}, {"frequency_cm-1": 86, "symmetry": "Bu (⊥ b)", "relative_intensity": 15, "raman_active": false, "kinetic_energy": "Pt 54%, Ba 31%, As 15%"}, {"frequency_cm-1": 88, "symmetry": "Au (∥ b)", "relative_intensity": 0, "raman_active": false, "kinetic_energy": "Pt 75%, As 24%"}, {"frequency_cm-1": 91, "symmetry": "Au (∥ b)", "relative_intensity": 6, "raman_active": false, "kinetic_energy": "Pt 70%, As 30%"}, {"frequency_cm-1": 96, "symmetry": "Bu (⊥ b)", "relative_intensity": 1, "raman_active": false, "kinetic_energy": "Pt 71%, As 18%"}, {"frequency_cm-1": 101, "symmetry": "Au (∥ b)", "relative_intensity": 5, "raman_active": false, "kinetic_energy": "Pt 83%"}, {"frequency_cm-1": 103, "symmetry": "Bg", "relative_intensity": null, "raman_active": true, "kinetic_energy": "Pt 65%, Ba 21%"}, {"frequency_cm-1": 109, "symmetry": "Ag", "relative_intensity": null, "raman_active": true, "kinetic_energy": "Pt 81%, As 18%"}, {"frequency_cm-1": 112, "symmetry": "Bg", "relative_intensity": null, "raman_active": true, "kinetic_energy": "Pt 81%"}, {"frequency_cm-1": 117, "symmetry": "Bu (⊥ b)", "relative_intensity": 50, "raman_active": false, "kinetic_energy": "Pt 72%, Ba 21%"}, {"frequency_cm-1": 122, "symmetry": "Au (∥ b)", "relative_intensity": 0, "raman_active": false, "kinetic_energy": "Pt 82%, As 17%"}, {"frequency_cm-1": 125, "symmetry": "Bu (⊥ b)", "relative_intensity": 21, "raman_active": false, "kinetic_energy": "Pt 75%, As 24%"}, {"frequency_cm-1": 126, "symmetry": "Ag", "relative_intensity": null, "raman_active": true, "kinetic_energy": "Pt 60%, Ba 39%"}, {"frequency_cm-1": 129, "symmetry": "Au (∥ b)", "relative_intensity": 25, "raman_active": false, "kinetic_energy": "Pt 75%"}, {"frequency_cm-1": 132, "symmetry": "Bu (⊥ b)", "relative_intensity": 8, "raman_active": false, "kinetic_energy": "Pt 92%"}, {"frequency_cm-1": 133, "symmetry": "Au (∥ b)", "relative_intensity": 19, "raman_active": false, "kinetic_energy": "Pt 81%"}, {"frequency_cm-1": 137, "symmetry": "Au (∥ b)", "relative_intensity": 12, "raman_active": false, "kinetic_energy": "Pt 85%"}, {"frequency_cm-1": 138, "symmetry": "Bu (⊥ b)", "relative_intensity": 5, "raman_active": false, "kinetic_energy": "Pt 90%"}, {"frequency_cm-1": 141, "symmetry": "Bg", "relative_intensity": null, "raman_active": true, "kinetic_energy": "Pt 50%, Ba 46%"}, {"frequency_cm-1": 142, "symmetry": "Bu (⊥ b)", "relative_intensity": 88, "raman_active": false, "kinetic_energy": "Pt 55%, Ba 44%"}, {"frequency_cm-1": 162, "symmetry": "Bg", "relative_intensity": null, "raman_active": true, "kinetic_energy": "As 84%"}, {"frequency_cm-1": 164, "symmetry": "Bu (⊥ b)", "relative_intensity": 10, "raman_active": false, "kinetic_energy": "As 78%, Pt 21%"}, {"frequency_cm-1": 168, "symmetry": "Au (∥ b)", "relative_intensity": 94, "raman_active": false, "kinetic_energy": "As 76%, Pt 24%"}, {"frequency_cm-1": 172, "symmetry": "Bu (⊥ b)", "relative_intensity": 100, "raman_active": false, "kinetic_energy": "As 76%, Pt 24%"}, {"frequency_cm-1": 178, "symmetry": "Au (∥ b)", "relative_intensity": 2, "raman_active": false, "kinetic_energy": "As 68%, Pt 32%"}, {"frequency_cm-1": 178, "symmetry": "Bu (⊥ b)", "relative_intensity": 64, "raman_active": false, "kinetic_energy": "As 72%, Pt 27%"}, {"frequency_cm-1": 199, "symmetry": "Bg", "relative_intensity": null, "raman_active": true, "kinetic_energy": "As 97%", "motion": "stretches Pt–As"}, {"frequency_cm-1": 200, "symmetry": "Ag", "relative_intensity": null, "raman_active": true, "kinetic_energy": "As 80%, Pt 20%", "motion": "stretches Pt–As"}, {"frequency_cm-1": 204, "symmetry": "Bu (⊥ b)", "relative_intensity": 27, "raman_active": false, "kinetic_energy": "As 86%", "motion": "stretches Pt–As"}, {"frequency_cm-1": 207, "symmetry": "Ag", "relative_intensity": null, "raman_active": true, "kinetic_energy": "As 96%", "motion": "stretches Pt–As"}, {"frequency_cm-1": 207, "symmetry": "Bg", "relative_intensity": null, "raman_active": true, "kinetic_energy": "As 96%", "motion": "stretches Pt–As"}, {"frequency_cm-1": 211, "symmetry": "Au (∥ b)", "relative_intensity": 0, "raman_active": false, "kinetic_energy": "As 82%, Pt 17%", "motion": "stretches Pt–As"}, {"frequency_cm-1": 211, "symmetry": "Au (∥ b)", "relative_intensity": 30, "raman_active": false, "kinetic_energy": "As 77%, Pt 23%", "motion": "stretches Pt–As"}, {"frequency_cm-1": 211, "symmetry": "Ag", "relative_intensity": null, "raman_active": true, "kinetic_energy": "As 96%", "motion": "stretches Pt–As"}, {"frequency_cm-1": 215, "symmetry": "Bu (⊥ b)", "relative_intensity": 41, "raman_active": false, "kinetic_energy": "As 76%, Pt 24%", "motion": "stretches Pt–As"}, {"frequency_cm-1": 219, "symmetry": "Bg", "relative_intensity": null, "raman_active": true, "kinetic_energy": "As 90%", "motion": "stretches Pt–As"}, {"frequency_cm-1": 226, "symmetry": "Bg", "relative_intensity": null, "raman_active": true, "kinetic_energy": "As 92%", "motion": "stretches Pt–As"}, {"frequency_cm-1": 228, "symmetry": "Ag", "relative_intensity": null, "raman_active": true, "kinetic_energy": "As 85%, Pt 15%", "motion": "stretches Pt–As"}, {"frequency_cm-1": 230, "symmetry": "Bu (⊥ b)", "relative_intensity": 28, "raman_active": false, "kinetic_energy": "As 87%", "motion": "stretches Pt–As"}, {"frequency_cm-1": 230, "symmetry": "Au (∥ b)", "relative_intensity": 6, "raman_active": false, "kinetic_energy": "As 74%, Pt 26%", "motion": "stretches Pt–As"}, {"frequency_cm-1": 234, "symmetry": "Bg", "relative_intensity": null, "raman_active": true, "kinetic_energy": "As 96%", "motion": "stretches Pt–As"}, {"frequency_cm-1": 235, "symmetry": "Bu (⊥ b)", "relative_intensity": 74, "raman_active": false, "kinetic_energy": "As 75%, Pt 25%", "motion": "stretches Pt–As"}, {"frequency_cm-1": 238, "symmetry": "Au (∥ b)", "relative_intensity": 20, "raman_active": false, "kinetic_energy": "As 80%, Pt 20%", "motion": "stretches Pt–As"}, {"frequency_cm-1": 239, "symmetry": "Ag", "relative_intensity": null, "raman_active": true, "kinetic_energy": "As 97%", "motion": "stretches Pt–As"}, {"frequency_cm-1": 241, "symmetry": "Bu (⊥ b)", "relative_intensity": 41, "raman_active": false, "kinetic_energy": "As 80%, Pt 20%", "motion": "stretches Pt–As"}, {"frequency_cm-1": 243, "symmetry": "Au (∥ b)", "relative_intensity": 8, "raman_active": false, "kinetic_energy": "As 83%, Pt 17%", "motion": "stretches Pt–As"}, {"frequency_cm-1": 245, "symmetry": "Au (∥ b)", "relative_intensity": 57, "raman_active": false, "kinetic_energy": "As 73%, Pt 27%", "motion": "stretches Pt–As"}, {"frequency_cm-1": 246, "symmetry": "Bu (⊥ b)", "relative_intensity": 0, "raman_active": false, "kinetic_energy": "As 75%, Pt 25%", "motion": "stretches Pt–As"}, {"frequency_cm-1": 253, "symmetry": "Ag", "relative_intensity": null, "raman_active": true, "kinetic_energy": "As 100%", "motion": "stretches As–As"}, {"frequency_cm-1": 258, "symmetry": "Bg", "relative_intensity": null, "raman_active": true, "kinetic_energy": "As 94%", "motion": "stretches Pt–As"}, {"frequency_cm-1": 262, "symmetry": "Ag", "relative_intensity": null, "raman_active": true, "kinetic_energy": "As 100%", "motion": "stretches Pt–As"}, {"frequency_cm-1": 267, "symmetry": "Au (∥ b)", "relative_intensity": 0, "raman_active": false, "kinetic_energy": "As 99%", "motion": "stretches As–As"}, {"frequency_cm-1": 267, "symmetry": "Bg", "relative_intensity": null, "raman_active": true, "kinetic_energy": "As 100%", "motion": "stretches As–As"}, {"frequency_cm-1": 270, "symmetry": "Ag", "relative_intensity": null, "raman_active": true, "kinetic_energy": "As 100%", "motion": "stretches As–As"}, {"frequency_cm-1": 277, "symmetry": "Bg", "relative_intensity": null, "raman_active": true, "kinetic_energy": "As 100%", "motion": "stretches As–As"}, {"frequency_cm-1": 277, "symmetry": "Ag", "relative_intensity": null, "raman_active": true, "kinetic_energy": "As 100%", "motion": "stretches As–As"}]}, "ground_state": {"method": "r²SCAN", "program": "dft", "energy_above_hull_meV_per_atom": 0, "magnetic_order": "none"}, "notes_on_the_results": {"notes": ["The second strongest line, at 168 cm⁻¹, is 94% as strong as the strongest, so a small error could make them change places.", "The Born charges, as means over directions and each element's atoms, are 2.99 for Ba, −3.00 for Pt and 1.50 for As. A line's dipole needn't follow from the mean Born charges, since their principal values run from −4.73 to −1.72 for Pt and from 0.66 to 2.53 for As.", "The remaining notes are on the crystal's structure and ground state.", "In r²SCAN, a gap as narrow as this crystal's is often half the real one, or less."]}, "run_times": {"this_property": ["r²SCAN DFPT Γ-point phonons, permittivity and Born charges with their ground state (22 atoms, 96 k-points, further k-points of its own for the field's response): 8.5 min on 16 vCPUs (Intel Xeon)."]}}